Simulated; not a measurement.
{"formula": "SrAlNbO5", "space_group": "C2/c", "property": "dielectric response", "method": {"name": "r²SCAN perturbation theory, at 0 K", "program": "dft", "known_error": "In our tests against measurements, in r²SCAN, electronic permittivities under 5, in transition metals' compounds, were typically 10% off (4 crystals), and static ones over 40 were from 6 to 130% too high, the largest worst (8, mostly measured at room temperature)."}, "notes": ["The indices and the reflectance, at normal incidence, hold well below the gap and above the vibrations, and the polarisability is by Clausius and Mossotti's relation. A single permittivity is a mean over directions, and the single index and the reflectance follow from the mean electronic permittivity. The principal indices are listed lowest first, and the birefringence is their spread.", "Tensors have x along a and y in the plane of a and b, and a Born tensor is that of the atom at its site's listed position, with a row for each direction of the field. An element's sites are numbered in the structure's order.", "The listed frequencies are harmonic, at Γ and transverse, with each degenerate set given once. Stability away from Γ wasn't calculated.", "The remaining notes are on the crystal's structure and ground state.", "In a wide-gap oxide of Ti, V, Nb, Ta, Mo or W, the gap in r²SCAN is typically 0 to 15% below the measured edge of absorption, by our tests."], "values": {"static_permittivity": 67.3, "electronic_permittivity": 3.93, "ionic_permittivity": 63.4, "refractive_index": 1.98, "principal_refractive_indices": [1.937, 1.951, 2.057], "birefringence": 0.12, "reflectance_below_the_gap": 0.108, "electronic_polarisability_Å3_per_formula_unit": 12.5, "static_permittivity_tensor": [[56.8, 0, -68.7], [0, 12.2, 0], [-68.7, 0, 133]], "electronic_permittivity_tensor": [[3.84, 0, -0.12], [0, 3.75, 0], [-0.12, 0, 4.19]], "born_charges_e": [{"site": "Sr", "mean": 2.48, "tensor": [[2.56, 0, 0.25], [0, 2.66, 0], [0.35, 0, 2.23]]}, {"site": "Al", "mean": 3.15, "tensor": [[2.96, 0, 0.72], [0, 3.55, 0], [-0.09, 0, 2.93]]}, {"site": "Nb", "mean": 6.98, "tensor": [[6.68, -0.19, -1.1], [0.41, 5.8, 0.01], [-0.67, 0.99, 8.47]]}, {"site": "O1", "mean": -3.08, "tensor": [[-1.95, 0, 2.07], [0, -1.7, 0], [2.04, 0, -5.59]]}, {"site": "O2", "mean": -2.31, "tensor": [[-1.78, -0.02, 0], [-0.1, -3.1, -0.72], [0.05, -0.78, -2.05]]}, {"site": "O3", "mean": -2.46, "tensor": [[-3.34, -0.66, -0.98], [-0.78, -2.05, -0.33], [-0.86, -0.35, -1.97]]}], "infrared_active_frequencies_cm-1": [62, 67, 149, 153, 190, 211, 225, 262, 270, 277, 301, 320, 328, 379, 415, 437, 481, 499, 509, 522, 660, 686, 704, 773], "permittivity_that_each_adds": [32.5, 20.0, 0.01, 1.78, 1.13, 0.07, 0.22, 0.24, 0.21, 0.67, 2.23, 0.63, 0.23, 0.47, 0.19, 0.55, 0.11, 0.65, 0.01, 0.46, 0.46, 0.42, 0.17, 0.0], "other_optical_frequencies_cm-1": [67, 112, 147, 163, 207, 242, 280, 284, 343, 350, 380, 431, 481, 496, 515, 526, 683, 698, 717, 831, 916], "highest_polar_longitudinal_frequency_cm-1": 865}, "structure": {"cell": {"a": 6.871, "b": 9.131, "c": 7.438, "beta": 114.37}, "sites": [["Sr", "4e", 0, 0.3313, 0.25], ["Al", "4e", 0, 0.6863, 0.25], ["Nb", "4a", 0, 0, 0], ["O", "4e", 0, 0.0639, 0.25], ["O", "8f", 0.0941, 0.2031, 0.6068], ["O", "8f", 0.1978, 0.4355, 0.9063]], "relaxed_in": "r²SCAN", "starting_structure": "a calculated one from the Alexandria database"}, "ground_state": {"method": "r²SCAN", "program": "dft", "energy_above_hull_meV_per_atom": 21, "magnetic_order": "none"}, "notes_on_the_results": {"notes": ["Of the 63.4 that the ions add to the mean permittivity, 32.5 comes from the vibration at 62 cm⁻¹ (kinetic energy 35% O, 34% Sr and 23% Nb) and 20.0 from that at 67 cm⁻¹ (64% Nb and 31% Sr). The polar vibrations' mean frequency, weighted by what each adds and taken over inverse squares, is 70 cm⁻¹.", "The lowest optical vibration's kinetic energy is 35% O, 34% Sr and 23% Nb, and the highest one's 92% O.", "The structure's symmetry forbids piezoelectricity."]}, "run_times": {"this_property": ["r²SCAN DFPT Γ-point phonons, permittivity and Born charges with their ground state (16 atoms, 45 k-points, further k-points of its own for the field's response): 57 s on 16 vCPUs (Intel Xeon).", "r²SCAN DFPT Γ-point phonons with their ground state (16 atoms, 180 k-points): 97 s on 16 vCPUs (Intel Xeon).", "Together these used 41 vCPU-minutes."]}}